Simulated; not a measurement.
{"formula": "MnP2O7", "space_group": "P-1", "property": "magnetic ground state among collinear orders", "method": {"name": "r²SCAN+U (U = 1.7 eV on Mn)", "program": "dft", "known_error": "On oxides and halides with a U in our tests, it told rightly whether a magnet has a net moment or is an antiferromagnet in 158 of 184, missed measured ordered moments by 0.3 μB on average, and gave an order to 10 of 11 that really have none. Its competing phases and elements may have used any of our builds. Put on one zero, their energies agreed within 0.13 meV per atom in nine of ten, but about one magnetic run in fifty ended in another state."}, "notes": ["The moments are spins alone, and a site's is that within a sphere whose radius is about 0.4 of its atom's shortest bond.", "In our tests on oxides, the gap in r²SCAN with a U missed measured ones by 0.5 eV on average, and was about as often too wide as too narrow."], "caution": "Some of these results are doubtful; see the notes after them.", "values": {"magnetic_order": "ferromagnetic", "kind_of_order_is_decided_in_this_method": false, "net_moment_μB_per_formula_unit": 3.0, "magnetisation_T": 0.29, "site_moments_μB": {"Mn": 2.56}, "list_of_orders": [{"order": "spins opposed in half of the Mn–Mn pairs at 4.79 Å and none at 6.24 Å", "energy_meV_per_magnetic_atom": -0.2}, {"order": "spins opposed in half of the Mn–Mn pairs at 4.79 Å and all at 6.24 Å", "energy_meV_per_magnetic_atom": -0.1}, {"order": "parallel spins", "energy_meV_per_magnetic_atom": 0}, {"order": "spins opposed in none of the Mn–Mn pairs at 4.79 Å and all at 6.24 Å", "energy_meV_per_magnetic_atom": 0.4}, {"order": "spins opposed in all of the Mn–Mn pairs at 4.79 Å and all at 6.24 Å", "energy_meV_per_magnetic_atom": 0.4}]}, "structure": {"cell": {"a": 4.831, "b": 6.634, "c": 8.208, "alpha": 113.12, "beta": 89.53, "gamma": 90.6}, "sites": [["Mn", "2i", 0.2454, 0.2762, 0.2378], ["P", "2i", 0.2513, 0.3961, 0.6584], ["P", "2i", 0.2667, 0.0572, 0.8237], ["O", "2i", 0.0535, 0.5441, 0.3116], ["O", "2i", 0.0789, 0.8617, 0.7299], ["O", "2i", 0.3491, 0.3254, 0.4688], ["O", "2i", 0.1533, 0.2178, 0.9998], ["O", "2i", 0.2802, 0.1784, 0.6921], ["O", "2i", 0.436, 0.0086, 0.1632], ["O", "2i", 0.4386, 0.5699, 0.7889]], "relaxed_in": "r²SCAN+U (U = 1.7 eV on Mn)", "starting_structure": "a calculated one from the Materials Project"}, "ground_state": {"method": "r²SCAN+U", "program": "dft", "energy_above_hull_meV_per_atom": 9}, "notes_on_the_results": {"notes": ["By their coarse meshes of k-points, the list's energies can be several meV off.", "The lowest orders that were compared lie within 1 meV per magnetic atom of each other, so in this method the crystal would order only below about 10 K, if at all, unless other pairs of spins couple more strongly.", "The crystal's relaxation moved far from the starting structure.", "The crystal lies 9 meV per atom above another structure of this formula, one from the Materials Project in space group P-1 too but with its atoms arranged differently.", "The magnetic order is undecided, since the lowest states are too close to rank with confidence. One of them has opposed spins and no net moment, and the values are for another.", "No state is clearly lower than this one, of those found from 18 collinear starts. The list's distances and energies, per Mn, are from rougher runs with fewer k-points, on the structure relaxed from parallel spins. With the full k-points, and relaxed only where that promised a gain, the best other state lies 0.2 meV per Mn lower. That is so slight that parallel spins are shown by convention. The gap depends on the order: in r²SCAN+U and on the same k-points, another state, with opposed spins and no net moment, has a gap that is 0.09 eV wider. The list leaves out further states, from +0.6 up."]}}